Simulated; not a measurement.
{"formula": "C12H22N6O10", "space_group": "P-1", "property": "electric field gradients and quadrupole couplings", "method": {"name": "r²SCAN+rVV10", "program": "dft", "known_error": "In our tests on 74 crystals, 83 quadrupole couplings of various elements lay typically 10% from the measured ones, and within 25% four times in five, though small ones can be far off."}, "notes": ["The gradients are for atoms at rest. Vzz is the tensor's principal value of largest size. A coupling is the size of eQVzz/h, for the isotope's tabulated quadrupole moment Q (Stone, IAEA, INDC(NDS)-0833, 2021). A site's number counts its element's sites in the structure's order.", "Our tests had no ²H, and no ¹⁴N in a molecule. Where water or a CH₃, NH₃ or NH₄ group turns, a measured coupling is an average, and can be far smaller.", "The remaining notes are on the crystal's structure and ground state.", "In a crystal of molecules, the gap in r²SCAN+rVV10 was typically 35 to 45% narrower than by G₀W₀ in our tests."], "caution": "Some of these results are doubtful; see the notes after them.", "structure": {"cell": {"a": 6.081, "b": 7.124, "c": 10.116, "alpha": 97.91, "beta": 96.54, "gamma": 90.49}, "sites": [["C", "2i", 0.0352, 0.1141, 0.1306], ["C", "2i", 0.1932, 0.966, 0.9299], ["C", "2i", 0.2553, 0.6706, 0.4811], ["C", "2i", 0.3841, 0.2465, 0.6287], ["C", "2i", 0.427, 0.6737, 0.2929], ["C", "2i", 0.444, 0.7496, 0.5601], ["H", "2i", 0.02, 0.6005, 0.2159], ["H", "2i", 0.0201, 0.2548, 0.1866], ["H", "2i", 0.0826, 0.3257, 0.9188], ["H", "2i", 0.1082, 0.6406, 0.5268], ["H", "2i", 0.1459, 0.0965, 0.4051], ["H", "2i", 0.2379, 0.2105, 0.6728], ["H", "2i", 0.2841, 1.0068, 0.8507], ["H", "2i", 0.2805, 0.5819, 0.8797], ["H", "2i", 0.323, 0.1943, 0.0632], ["H", "2i", 0.419, 0.6462, 0.1843], ["H", "2i", 0.4497, 0.78, 0.6686], ["O", "2i", 0.0221, 0.0278, 0.3425], ["O", "2i", 0.0967, 0.4227, 0.8608], ["O", "2i", 0.1357, 0.9936, 0.2225], ["O", "2i", 0.3192, 0.8242, 0.9922], ["O", "2i", 0.3899, 0.6901, 0.8843], ["N", "2i", 0.1754, 0.1266, 0.0284], ["N", "2i", 0.2467, 0.632, 0.3478], ["N", "2i", 0.3759, 0.209, 0.4954]], "relaxed_in": "r²SCAN+rVV10", "starting_structure": "a measured one from the Crystallography Open Database"}, "values": {"sites": {"C1": {"Vzz_1e21_V_per_m2": 3.35, "asymmetry": 0.85}, "C2": {"Vzz_1e21_V_per_m2": 3.43, "asymmetry": 0.82}, "C3": {"Vzz_1e21_V_per_m2": 2.99, "asymmetry": 0.61}, "C4": {"Vzz_1e21_V_per_m2": 3.34, "asymmetry": 0.74}, "C5": {"Vzz_1e21_V_per_m2": 3.32, "asymmetry": 0.66}, "C6": {"Vzz_1e21_V_per_m2": 3.15, "asymmetry": 0.7}, "H1": {"Vzz_1e21_V_per_m2": 3.21, "asymmetry": 0.14, "isotope": "2H", "quadrupole_coupling_size_MHz": 0.222, "highest_NQR_line_MHz": 0.174}, "H2": {"Vzz_1e21_V_per_m2": 2.62, "asymmetry": 0.02, "isotope": "2H", "quadrupole_coupling_size_MHz": 0.181, "highest_NQR_line_MHz": 0.137}, "H3": {"Vzz_1e21_V_per_m2": 3.67, "asymmetry": 0.12, "isotope": "2H", "quadrupole_coupling_size_MHz": 0.254, "highest_NQR_line_MHz": 0.198}, "H4": {"Vzz_1e21_V_per_m2": 2.81, "asymmetry": 0.07, "isotope": "2H", "quadrupole_coupling_size_MHz": 0.194, "highest_NQR_line_MHz": 0.149}, "H5": {"Vzz_1e21_V_per_m2": 2.5, "asymmetry": 0.3, "isotope": "2H", "quadrupole_coupling_size_MHz": 0.173, "highest_NQR_line_MHz": 0.143}, "H6": {"Vzz_1e21_V_per_m2": 2.72, "asymmetry": 0.07, "isotope": "2H", "quadrupole_coupling_size_MHz": 0.188, "highest_NQR_line_MHz": 0.144}, "H7": {"Vzz_1e21_V_per_m2": 2.63, "asymmetry": 0.05, "isotope": "2H", "quadrupole_coupling_size_MHz": 0.182, "highest_NQR_line_MHz": 0.138}, "H8": {"Vzz_1e21_V_per_m2": 2.39, "asymmetry": 0.27, "isotope": "2H", "quadrupole_coupling_size_MHz": 0.165, "highest_NQR_line_MHz": 0.135}, "H9": {"Vzz_1e21_V_per_m2": 3.23, "asymmetry": 0.19, "isotope": "2H", "quadrupole_coupling_size_MHz": 0.223, "highest_NQR_line_MHz": 0.178}, "H10": {"Vzz_1e21_V_per_m2": 2.76, "asymmetry": 0.08, "isotope": "2H", "quadrupole_coupling_size_MHz": 0.191, "highest_NQR_line_MHz": 0.147}, "H11": {"Vzz_1e21_V_per_m2": 2.72, "asymmetry": 0.06, "isotope": "2H", "quadrupole_coupling_size_MHz": 0.188, "highest_NQR_line_MHz": 0.144}, "O1": {"Vzz_1e21_V_per_m2": 28.4, "asymmetry": 0.68, "isotope": "17O", "quadrupole_coupling_size_MHz": 17.6, "highest_NQR_line_MHz": 4.9}, "O2": {"Vzz_1e21_V_per_m2": -14.3, "asymmetry": 0.7, "isotope": "17O", "quadrupole_coupling_size_MHz": 8.84, "highest_NQR_line_MHz": 2.46}, "O3": {"Vzz_1e21_V_per_m2": -27.0, "asymmetry": 0.98, "isotope": "17O", "quadrupole_coupling_size_MHz": 16.7, "highest_NQR_line_MHz": 4.44}, "O4": {"Vzz_1e21_V_per_m2": 27.2, "asymmetry": 1.0, "isotope": "17O", "quadrupole_coupling_size_MHz": 16.9, "highest_NQR_line_MHz": 4.46}, "O5": {"Vzz_1e21_V_per_m2": 28.0, "asymmetry": 0.66, "isotope": "17O", "quadrupole_coupling_size_MHz": 17.4, "highest_NQR_line_MHz": 4.86}, "N1": {"Vzz_1e21_V_per_m2": -9.68, "asymmetry": 0.29, "Vzz_axis": "at 74° to the line to its nearest atom, an H", "isotope": "14N", "quadrupole_coupling_size_MHz": 4.78, "highest_NQR_line_MHz": 3.93}, "N2": {"Vzz_1e21_V_per_m2": -9.65, "asymmetry": 0.46, "Vzz_axis": "at 58° to its shortest bond (to C)", "isotope": "14N", "quadrupole_coupling_size_MHz": 4.77, "highest_NQR_line_MHz": 4.13}, "N3": {"Vzz_1e21_V_per_m2": -9.29, "asymmetry": 0.47, "Vzz_axis": "at 58° to its shortest bond (to C)", "isotope": "14N", "quadrupole_coupling_size_MHz": 4.59, "highest_NQR_line_MHz": 3.98}}}, "ground_state": {"method": "r²SCAN+rVV10", "program": "dft", "energy_above_hull_meV_per_atom": 449, "magnetic_order": "none"}, "notes_on_the_results": {"notes": ["By Löwdin's projections, N1's p orbital along the axis of Vzz holds 1.69 electrons, and the two across it 1.21 each on average; N2's p orbital along the axis of Vzz holds 1.59 electrons, and the two across it 1.13 each on average; N3's p orbital along the axis of Vzz holds 1.57 electrons, and the two across it 1.14 each on average. These counts move charge from anions to cations, so they compare only between sites with like neighbours, and to about 0.03 electron. In our tests such counts followed large changes of a gradient, but not always those of about 10%.", "Where the asymmetry is near 1, Vzz's sign and axis say little.", "The remaining notes are on the crystal's structure and ground state.", "Its volume ends 6% smaller than in the measured structure from which it began. The calculation leaves out thermal and zero-point expansion."]}, "run_times": {"this_property": ["r²SCAN+rVV10 single point with electric field gradients (50 atoms, 96 k-points): 13 s on 16 vCPUs (AMD EPYC).", "r²SCAN+rVV10 single point (50 atoms, 96 k-points): 49 s on 16 vCPUs (Intel Xeon).", "Together these used 17 vCPU-minutes."]}}